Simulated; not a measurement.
{"formula": "CaU(PO4)2", "space_group": "Pnma", "property": "Bader charges", "method": {"name": "r²SCAN+U (U = 1 eV on uranium), with Bader's analysis of the density", "program": "our DFT code", "known_error": "In our tests on over 100 crystals, our DFT code's and VASP's mean charges of an element differed by 0.01 e in the median, and by about 0.3 e at most, in perchlorates, where our DFT code's match a calculation with all the electrons."}, "notes": ["A Bader charge is not an oxidation state: in a salt it's usually smaller, and in an alloy it also counts how the atoms share the space.", "Our own script averages the atoms' charges, and gives any maximum of the density on a bond between two like atoms of a non-metal or metalloid to those atoms.", "The values leave out spin–orbit coupling.", "The remaining notes are on the crystal's structure and ground state.", "The ground state's moments on uranium are the spins alone, without the orbital moments that spin–orbit coupling brings. The real moments on uranium, and their order, may be quite different, or they may vanish.", "In our tests on UO₂, CeO₂ and CeF₃, the gap in r²SCAN+U was about 1 to 3 eV too narrow (against the measured gaps in Chen and Kaltsoyannis, J. Phys. Chem. C 126, 11426, 2022; Lukens et al., Chemical Science, 2023; and Itoh et al., Journal of Luminescence, 2009).", "With spin–orbit coupling a gap in r²SCAN+U is usually too narrow, so it needn't be nearer the real one than the gap without.", "r²SCAN+U can choose the wrong magnetic order, or give one to a crystal that really has none."], "caution": "The crystal's structure or ground state is in some doubt; see the notes after the results.", "structure": {"cell": {"a": 13.954, "b": 6.97, "c": 6.156}, "sites": [["Ca", "4c", 0.1193, 0.25, 0.1063], ["U", "4c", 0.3727, 0.25, 0.8713], ["P", "4c", 0.1287, 0.25, 0.6015], ["P", "4c", 0.3714, 0.25, 0.3711], ["O", "4c", 0.034, 0.25, 0.7302], ["O", "4c", 0.2099, 0.25, 0.7699], ["O", "4c", 0.2876, 0.25, 0.208], ["O", "4c", 0.4611, 0.25, 0.2254], ["O", "8d", 0.1329, 0.0733, 0.4512], ["O", "8d", 0.1295, 0.5775, 0.0285]], "relaxed_in": "r²SCAN+U (U = 1 eV on uranium)", "starting_structure": "a measured one from the Crystallography Open Database"}, "values": {"mean_charges_e": {"Ca": 1.67, "U": 2.8, "P": 3.88, "O": -1.53}, "mean_basin_volumes_Å3": {"Ca": 11.4, "U": 16.1, "P": 2.7, "O": 14.6}}, "ground_state": {"method": "r²SCAN+U", "program": "our DFT code", "energy_above_hull_meV_per_atom": 0, "magnetic_order": "ferromagnetic", "kind_of_order_is_decided_in_this_method": false}, "notes_on_the_results": {"notes": ["The remaining notes are on the crystal's structure and ground state.", "Learned potentials relaxed some other structures of this formula and put them higher, and DFT didn't calculate them, so one may still be lower.", "The magnetic order is undecided, since the lowest states are too close to rank with confidence.", "The ground state's band edges weren't searched for again with spin–orbit coupling, so its gap with that may be too wide."]}, "run_times": {"this_property": ["Our DFT code, r²SCAN+U single point with Bader charges (48 atoms, 64 k-points, spin-polarised): 2.4 min on 16 vCPUs (AMD EPYC)."]}}